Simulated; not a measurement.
{"formula": "TmOsB2", "space_group": "Pnma", "property": "plasma frequency and Fermi velocity", "method": {"name": "r²SCAN", "program": "Our DFT code and BoltzTraP2 26.3.1", "known_error": "In our tests on 28 metals, its plasma frequencies missed the measured ones by 13% in the median and were mostly too high, most of all in the magnets Fe and FeSn, at 1.7 and 2.6 times the measured."}, "notes": ["BoltzTraP2 interpolated the bands from 1216 irreducible k-points. The sums over the Fermi surface are at 300 K, without spin–orbit coupling. The plasma frequency is Drude's, unscreened. All electrons are taken to have one mean free path λ, which isn't calculated. Correlations that make electrons heavier are left out.", "The remaining notes are on the crystal's structure and ground state.", "Tm is calculated as trivalent, with its 4f electrons held in the core, so their moment and levels are left out. Its PAW file is pslibrary's, regenerated with an added f projector that was set by agreement with VASP.", "The ground state's values with spin–orbit coupling are our DFT code's without it, plus the changes that VASP finds in r²SCAN, since our DFT code can't add it with our PAW files that hold 4f electrons in the core."], "structure": {"cell": {"a": 5.812, "b": 5.257, "c": 6.313}, "sites": [["Tm", "4c", 0.0096, 0.25, 0.1664], ["Os", "4c", 0.1772, 0.25, 0.6809], ["B", "8d", 0.1393, 0.5817, 0.4618]], "relaxed_in": "r²SCAN", "starting_structure": "a calculated one from the Materials Project"}, "values": {"plasma_frequency_eV": 1.94, "rms_fermi_velocity_1e5_m_per_s": 2.25, "resistivity_times_mean_free_path_1e-16_ohm_m2": 31.8, "lowest_plasma_frequency_eV": 1.77, "highest_plasma_frequency_eV": 2.07, "resistivity_times_mean_free_path_along_best_axis_1e-16_ohm_m2": 29.0, "resistivity_times_mean_free_path_along_worst_axis_1e-16_ohm_m2": 35.3}, "ground_state": {"method": "r²SCAN", "program": "our DFT code", "energy_above_hull_meV_per_atom": 0, "magnetic_order_without_4f_moments": "none"}, "notes_on_the_results": {"notes": ["The plasma frequency is 2.07 eV along a, 1.96 along b and 1.77 along c, with a root mean square of 1.94. On their own k-mesh, these sums have 0.34 states per eV and atom at the Fermi level.", "The resistivity times λ is 29.0 × 10⁻¹⁶ Ω m² along a, 31.7 along b and 35.3 along c, with a harmonic mean of 31.8."]}, "run_times": {"this_property": ["Our DFT code, r²SCAN single point with band energies, 7 runs (16 atoms, 240 k-points): from 13 s (bands at 84 k-points) to 40 s (bands at 1,216 k-points) on 16 vCPUs (AMD EPYC), summing to 2.3 min.", "BoltzTraP2, band interpolation and Boltzmann transport, 4 runs (16 atoms, 4 bands): from 3 s (84 irreducible k-points) to 9 s (1,216 irreducible k-points) on 4 vCPUs (AMD EPYC), summing to 18 s.", "Together these used 38 vCPU-minutes."]}}